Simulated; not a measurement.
{"formula": "CaYMg2Au4", "space_group": "P4/mmm", "property": "Mössbauer parameters", "of": {"nucleus": "197Au"}, "method": {"name": "r²SCAN", "program": "dft", "known_error": "Those of linear gold(I) were 11 to 38% too small, and those of square-planar gold(III) up to 1.9 mm/s off, most of all where the measured one is near zero."}, "notes": ["Spin–orbit coupling is left out, which can move the gradients at and beside Au. In our tests it moved some heavy elements' by next to nothing, and Bi's in Bi₂Se₃ by over half.", "Where the asymmetry is near 1, the signs and Vzz's axis say little.", "The line was fitted to shifts from −1.47 to +2.45 mm/s, so one outside that range may be further off."], "structure": {"cell": {"a": 4.872, "c": 6.959}, "sites": [["Ca", "1a", 0, 0, 0], ["Y", "1d", 0.5, 0.5, 0.5], ["Mg", "1b", 0, 0, 0.5], ["Mg", "1c", 0.5, 0.5, 0], ["Au", "4i", 0, 0.5, 0.2555]], "relaxed_in": "r²SCAN", "starting_structure": "a calculated one from the Open Quantum Materials Database"}, "values": {"sites": {"Au": {"isomer_shift_mm_per_s": null, "quadrupole_splitting_mm_per_s": -0.24, "Vzz_1e21_V_per_m2": -2.01, "asymmetry": 0.84, "Vzz_axis": "at right angles to c"}}}, "ground_state": {"method": "r²SCAN", "program": "dft", "energy_above_hull_meV_per_atom": 34, "magnetic_order": "none"}, "notes_on_the_results": {"notes": ["The parameters are for atoms at rest. Velocities are for the γ ray of 77.3 keV. The splitting has the sign of eQVzz, for the ground level's tabulated quadrupole moment Q of +547 mb (Stone, IAEA, INDC(NDS)-0833, 2021).", "At Au the isomer shift comes out as +5.68 mm/s.", "At Au, a coarser mesh of k-points changes the quadrupole splitting by 0.02 mm/s.", "By Löwdin's projections in the DFT code, Au's d orbitals hold 9.72 electrons, and dxy + dx²−y² − (dxz + dyz)/2 − dz² is +0.02, with z along the axis of Vzz. These counts move charge from anions to cations, so they compare only between sites with like neighbours, and to about 0.03 electron. A positive imbalance makes Vzz more positive, but uneven p orbitals, which aren't counted, often outweigh it.", "The isomer shift is against a source in Pt, from the density at the nucleus by a straight line that is fitted to the measured shifts of 12 sites. It misses those by nearly a fifth of their range, so the shift isn't given as a value."]}, "run_times": {"this_property": ["r²SCAN single point with electric field gradients (8 atoms, 2,304 k-points): 41 s on 4 vCPUs (Intel Xeon).", "r²SCAN single point with electric field gradients on a coarser k-mesh as a check (8 atoms, 1,134 k-points): 58 s on 4 vCPUs (Intel Xeon).", "r²SCAN single point (8 atoms, 490 k-points): 17 s on 4 vCPUs (AMD EPYC).", "Together these used 7.7 vCPU-minutes."]}}